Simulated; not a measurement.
{"formula": "Ba2InTaO6", "space_group": "Fm-3m", "property": "point defect", "of": {"defect": "K on Ba's site"}, "method": {"name": "DD-RSH-CAM supercell at one k-point, with the atoms held where r²SCAN left them after a search in PBEsol, and corrected for its size", "program": "VASP 6.6.1, with our DFT code for the band gap and the permittivities, and pydefect 0.10.1 for the correction", "known_error": "Four deep acceptors' levels were 0.4 to 1.2 eV deeper than measured."}, "notes": ["Charges from +1 to −1 were calculated, in a supercell of 60 atoms whose images lie 10.2 Å apart. There, at one mean-value k-point, away from Γ, VASP relaxed nine defect structures with PBEsol, and then, with r²SCAN, the best at each charge that the defect held. A relaxation stops, often at its first step in the second functional, once it is predicted to gain under 4 meV more in the first or 8 meV in the second, and that gain is counted. One that runs out of steps may have up to 50 meV left. The size correction (after Kumagai and Oba) uses a static permittivity of 26.", "This K has no valence electron left to give once the defect's charge is −1, so at +1 the further holes are on the host's atoms. Only the nearest neighbours are listed, so longer bonds may be left out.", "The remaining notes are on the crystal's structure and ground state.", "In a wide-gap oxide of Ti, V, Nb, Ta, Mo or W, the gap in r²SCAN is typically 0 to 15% below the measured edge of absorption, by our tests."], "caution": "Some of these results are doubtful; see the notes after them.", "structure": {"cell": {"a": 8.305}, "sites": [["Ba", "8c", 0.25, 0.25, 0.25], ["In", "4a", 0, 0, 0], ["Ta", "4b", 0.5, 0.5, 0.5], ["O", "24e", 0.2604, 0, 0]], "relaxed_in": "r²SCAN", "starting_structure": "a calculated one from the Materials Project"}, "values": {"host_band_gap_eV": 7.15, "stable_charges": [1, 0, -1], "transition_levels": [{"charges": "+1/0", "above_valence_band_eV": 1.11, "below_conduction_band_eV": 6.04}, {"charges": "0/-1", "above_valence_band_eV": 1.37, "below_conduction_band_eV": 5.78}]}, "ground_state": {"method": "r²SCAN", "program": "our DFT code", "energy_above_hull_meV_per_atom": 0, "magnetic_order": "none"}, "notes_on_the_results": {"notes": ["VASP then ran DD-RSH-CAM on three of the defect's structures and on the perfect cell, with the atoms held. Those are the states that were stable in r²SCAN or might become so, and the hybrid hasn't tested any other charge. The valence-band top is the perfect cell's highest level, moved by r²SCAN's step from its k-point to the true top, and the gap of 7.2 eV is DD-RSH-CAM's by our DFT code. These values leave out spin–orbit coupling, which narrows the ground state's gap by 0.05 eV. DD-RSH-CAM's share of exact exchange falls from 100% at short range to 23% at long range, which is the inverse of the crystal's electronic permittivity, and is half way between at 0.3 Å. Where a band edge is made of d levels whose shell isn't full, DD-RSH-CAM's gap can be far too wide: by 1 to 3 eV in the monoxides from MnO to NiO (Liu et al., 2020, J. Phys.: Condens. Matter 32, 015502). In our tests it is 0.7 eV too wide in TiO₂, whose shell is empty, and in LiCoO₂, whose cobalt has no moment, it is 6.5 eV where HSE06 gives 4.2.", "As the Fermi level rises through the gap, the defect's charge goes from +1 to 0, then −1. (+1/0) lies 1.11 eV above the valence-band top and 6.04 eV below the conduction-band bottom. (0/−1) lies 1.37 eV above the valence-band top and 5.78 eV below the conduction-band bottom.", "Counting from the valence-band top, the study from r²SCAN's energies, in HSE06's gap of 5.9 eV, has (+1/0) unsettled at 0.04 eV; (0/−1) at 0.63 eV. That puts (0/−1) 5.25 eV below HSE06's conduction-band bottom. That study's energy at a charge of 0 isn't plain r²SCAN's, whose self-interaction tends to spread a carrier. The trapped hole's energy is taken from its orbital, as calculated in the same structure without that carrier.", "At a charge of −1, it has 12 O at 2.98 to 3.01 Å, 4 In at 3.57 Å and 4 Ta at 3.58 Å, where Ba had 12 O at 2.94 Å, 4 In at 3.60 Å and 4 Ta at 3.60 Å. At a charge of 0, with one unpaired electron and 73% of the atoms' spin on one O, it has 12 O at 2.91 to 3.03 Å, 1 In at 3.53 Å and 1 Ta at 3.54 Å, where Ba had 12 O at 2.94 Å, 1 In at 3.60 Å and 1 Ta at 3.60 Å. At a charge of +1, it has 11 O at 2.65 to 3.09 Å, where Ba had 12 O at 2.94 Å (of which 1 O is now 3.24 Å away), and 2 O atoms have moved 0.7 Å towards the defect's site, and two O have formed a bond of 1.55 Å.", "At a charge of +1, DD-RSH-CAM leaves a force of 1.3 eV/Å, net of any in the perfect cell, on an atom, so that state might gain up to some tenths of an eV by relaxing. With self-interaction taken out, the study in r²SCAN traps a hole 0.63 eV from the valence-band top, at a charge of 0. Methods can differ by half an eV or more on such a carrier, even on one structure.", "In the study in r²SCAN, the last hole at a charge of +1 is bound hardly more deeply, if at all, than one that traps itself in the perfect crystal, which gains 0.40 eV with its self-interaction avoided. So it may belong or pass to the host, and that charge may not be stable."]}, "run_times": {"this_property": ["Our DFT code, r²SCAN DFPT permittivity and Born charges with their ground state (10 atoms, 4×4×4 k-mesh, further k-points of its own for the field's response): 34 s on 4 vCPUs (AMD EPYC).", "Our DFT code, RPA@r²SCAN dielectric matrix at one q-point with its ground state (10 atoms, 4 k-points, 1,285 empty bands, 150 eV screening cutoff): 20 s on 16 vCPUs (Intel Xeon).", "Our DFT code, DD-RSH-CAM single point (10 atoms, 4×4×4 k-mesh): 20 s on 16 vCPUs (Intel Xeon).", "Our DFT code, DD-RSH-CAM's screened stand-in single point with band energies (10 atoms, 4×4×4 k-mesh, bands at 1 k-point): 26 s on 16 vCPUs (Intel Xeon).", "Our DFT code, HSE06 single point with band energies (10 atoms, 4×4×4 k-mesh, bands at 1 k-point): 33 s on 16 vCPUs (Intel Xeon).", "Our DFT code, r²SCAN single point with band energies (10 atoms, 5×5×5 k-mesh, bands at 4 k-points): 6 s on 4 vCPUs (Intel Xeon).", "Our DFT code, r²SCAN DFPT Γ-point phonons, permittivity and Born charges with their ground state (10 atoms, 4×4×4 k-mesh, further k-points of its own for the field's response): 30 s on 4 vCPUs (AMD EPYC).", "pydefect, finite-size charge corrections, 17 runs: 2 to 3 s each on 4 vCPUs, summing to 40 s.", "Its runs, timed or not, include those on the perfect crystal, and the semilocal search for the defect's structures."]}}